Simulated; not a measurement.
{"formula": "Ca2AlTaO6", "space_group": "P4mm", "property": "refractive index and optical absorption", "method": {"name": "r²SCAN by independent particles, moved to HSE06's gap, without excitons, local fields, phonons or spin–orbit coupling", "program": "dft", "known_error": "In our tests on 54 crystals with direct gaps over 1.2 eV, it missed the refractive index measured below the gap by 3% on average, while Abbe numbers were about a quarter too high, and absorption near the edge was often only half the measured."}, "notes": ["The onsets share the error of HSE06's gap. In our tests on 35 oxides of early transition metals to which it gave over 4 eV, HSE06's gap was always wider than the measured one, mostly an edge of absorption, by 1.0 eV on average.", "The remaining notes are on the crystal's structure and ground state.", "In a wide-gap oxide of Ti, V, Nb, Ta, Mo or W, the gap in r²SCAN is typically 0 to 15% below the measured edge of absorption, by our tests.", "With spin–orbit coupling a gap in r²SCAN is usually too narrow, so it needn't be nearer the real one than the gap without."], "caution": "Some of these results are doubtful; see the notes after them.", "values": {"refractive_index_at_long_wavelengths": 1.99, "electronic_permittivity": 3.96, "refractive_index_at_589_nm": 2.03, "refractive_index_at_589_nm_by_polarisation": {"across c": 2.06, "along c": 1.98}, "birefringence_at_long_wavelengths": 0.066, "birefringence_at_589_nm": 0.074, "abbe_number": 33, "onset_of_direct_absorption_at_1_per_μm_eV": 4.8, "onset_above_band_gap_eV": 0.48, "onset_of_direct_absorption_at_10_per_μm_eV": 5.33, "direct_absorption_at_589_nm_per_μm": 0, "efficiency_of_an_ideal_solar_cell_0.5_μm_thick_by_direct_absorption_percent": 0.0}, "structure": {"cell": {"a": 5.396, "c": 3.918}, "sites": [["Ca", "2c", 0.5, 0, 0], ["Al", "1a", 0, 0, 0.4856], ["Ta", "1b", 0.5, 0.5, 0.4885], ["O", "1a", 0, 0, 0.9813], ["O", "1b", 0.5, 0.5, 0.9846], ["O", "4d", 0.2459, 0.2459, 0.4791]], "relaxed_in": "r²SCAN", "starting_structure": "a calculated one from the Alexandria database"}, "ground_state": {"method": "r²SCAN", "program": "dft", "energy_above_hull_meV_per_atom": 105, "magnetic_order": "none"}, "notes_on_the_results": {"notes": ["Every transition is moved up by 1.07 eV, which makes the least direct gap 4.77 eV, as in HSE06. The band gap in HSE06 is 4.32 eV, and without phonons nothing is absorbed between the two.", "The transition across r²SCAN's least direct gap, at Γ, is weak: its Kane energy 2|p|²/m is 0.60 eV, as a mean over polarisations (0.00 across c and 1.8 along c). Several states lie at each end, and the Kane energy is summed over those at one end. The first transition at that point whose mean Kane energy is 1 eV or more lies 0.52 eV higher.", "Some polarisation reaches 1 per μm at 4.77 eV, and at 5.09 eV all of them do, a spread of 0.33 eV. By axis, it is first reached at 5.09 eV across c and 4.77 eV along c.", "Up to 12 eV, the mean ε₂, smoothed by 0.1 eV, has peaks of 5.2 at 7.1 eV and 4.3 at 8.8 eV.", "Spin–orbit coupling, which is left out, narrows the least direct gap by 0.13 eV, and may move the onsets by as much.", "The remaining notes are on the crystal's structure and ground state.", "The crystal lies 105 meV per atom above another structure of this formula, one from OQMD in space group P2_1/c."]}, "run_times": {"this_property": ["HSE06 single point with band energies (10 atoms, 54 k-points, bands at 5 k-points): 20 s on 16 vCPUs (Intel Xeon).", "r²SCAN single point with independent-particle optics (10 atoms, 144 k-points, 36-point k-mesh for the optics, 78 bands, k·p interpolation between the k-points): 48 s on 4 vCPUs (Intel Xeon).", "r²SCAN single point with independent-particle optics (10 atoms, 144 k-points, 1 k-point for the optics, 32 empty bands): 15 s on 4 vCPUs (Intel Xeon).", "Together these used 9.5 vCPU-minutes."]}}